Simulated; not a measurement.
{"formula": "YSn2Te4", "space_group": "Cmcm", "property": "relaxed structure and formation energy", "method": {"name": "r²SCAN+rVV10", "program": "dft"}, "notes": ["A learned potential took the relaxation's first steps, and DFT finished it. No distortion of lower symmetry was looked for, except any that an order of spins or orbitals brings, so the crystal may be unstable against one.", "The values with spin–orbit coupling rest on a further run, with no atom moved. All the others leave it out.", "The hull is built from a list of measured and predicted phases of these elements, in the same method. Most of those were relaxed by a learned potential and then loosely by DFT, which in a few left the potential's cell as it was.", "In our tests the cohesive energies of 22 transition metals missed by 0.4 eV per atom on average, and a compound carries its elements' errors in proportion.", "The states at the Fermi level are averaged over about 0.1 eV.", "A label such as Te1 counts that element's sites, in the structure's order.", "The formation energy is relative to hcp Y (ferromagnetic in r²SCAN+rVV10, unlike the real metal; the moments lower that metal by about 40 meV per Y atom), grey Sn and trigonal Te.", "Our list of phases has no other structure of this formula, so none was compared."], "values": {"formation_energy_eV_per_atom": -0.683, "energy_above_hull_meV_per_atom": 86, "cohesive_energy_eV_per_atom": 3.72, "band_gap_eV": 0.0, "states_at_fermi_level_per_eV_per_atom": 0.41, "unenhanced_sommerfeld_coefficient_mJ_per_K2_per_mol_of_atoms": 0.98, "density_g_per_cm3": 6.21, "volume_Å3_per_atom": 31.95, "magnetic_order": "none", "formation_energy_with_spin_orbit_eV_per_atom": -0.675, "band_gap_with_spin_orbit_eV": 0.0, "states_at_fermi_level_with_spin_orbit_per_eV_per_atom": 0.41, "dimensions_of_bonding": 3, "is_polar": false, "nearest_neighbours_Å": {"Sn–Te": 3.03, "Y–Te": 3.04}, "neighbours": {"Y": "8 Te (2 at 3.04, 4 at 3.19 and 2 at 3.98 Å)", "Sn": "6 Te (3 at 3.03, 1 at 3.05 and 2 at 3.15 Å) [SnTe₆ octahedron, angles 85 to 93°]", "Te1": "4 Sn at 3.03 Å and 2 Y at 3.98 Å", "Te2": "2 Sn at 3.03 Å and 2 Y at 3.04 Å", "Te3": "3 Sn (1 at 3.05 and 2 at 3.15 Å) and 2 Y at 3.19 Å"}, "lowest_mixture_of_other_formulas": [{"formula": "SnTe", "space_group": "Fm-3m", "share_of_atoms": 0.571, "formation_energy_eV_per_atom": -0.283, "structure_is_from": "the Materials Project"}, {"formula": "Y2Te3", "space_group": "Fddd", "share_of_atoms": 0.238, "formation_energy_eV_per_atom": -1.685, "structure_is_from": "the Materials Project"}, {"formula": "YTe3", "space_group": "Cmcm", "share_of_atoms": 0.191, "formation_energy_eV_per_atom": -1.081, "structure_is_from": "the Materials Project"}], "energy_above_that_mixture_meV_per_atom": 86}, "structure": {"cell": {"a": 4.246, "b": 14.407, "c": 14.622}, "sites": [["Y", "4c", 0, 0.1085, 0.25], ["Sn", "8f", 0, 0.365, 0.0638], ["Te", "4a", 0, 0, 0], ["Te", "4c", 0, 0.457, 0.25], ["Te", "8f", 0, 0.2824, 0.6281]], "relaxed_in": "r²SCAN+rVV10", "before_relaxation": {"source": "a calculated one from the Alexandria database", "space_group": "Cmcm", "cell": {"a": 4.313, "b": 14.63, "c": 14.624}, "sites": [["Y", "4c", 0, 0.1064, 0.25], ["Sn", "8f", 0, 0.3647, 0.0627], ["Te", "4a", 0, 0, 0], ["Te", "4c", 0, 0.4568, 0.25], ["Te", "8f", 0, 0.284, 0.6317]]}}, "notes_on_the_results": {"notes": ["Through its 8 Te, Y shares faces with 2 Y, edges with 10 Sn, and corners with 2 Y and 4 Sn. Through its 6 Te, Sn shares edges with 5 Y and 5 Sn, and corners with 2 Y and 3 Sn (Sn–Te–Sn 128 to 180°).", "No lower state came from starting with parallel or opposed spins."], "on_the_method": {"known_error": "On compounds with a large volume per atom in our tests, it missed measured formation enthalpies by 0.06 eV per atom and volumes by 1.7% on average. Its competing phases and elements may have used any of our builds. Put on one zero, their energies agreed within 0.13 meV per atom in nine of ten, but about one magnetic run in fifty ended in another state."}}, "run_times": {"relaxation_and_ground_state": ["The learned potential PET-MAD, first guess at the structure, which DFT may not use (14 atoms): 8 s on 4 vCPUs (Intel Xeon).", "r²SCAN+rVV10 single point, 3 runs (14 atoms): from 20 s (80 k-points, light settings) to 41 s (24 k-points, spin-polarised) on 4 vCPUs (Intel Xeon), summing to 89 s.", "r²SCAN+rVV10 single point, 9 runs: from 14 s (14 atoms, 80 k-points, spin-polarised, light settings) to 66 s (28 atoms, 48 k-points, spin-polarised, light settings) on 16 vCPUs (Intel Xeon), summing to 4.6 min.", "r²SCAN+rVV10 relaxation (14 atoms, 96 k-points, 6 steps): 23 s on 16 vCPUs (Intel Xeon).", "r²SCAN+rVV10 single point with band energies (14 atoms, 96 k-points, bands at 130 k-points): 45 s on 16 vCPUs (Intel Xeon).", "r²SCAN+rVV10 single point with density of states (14 atoms, 40 k-points, 320-point k-mesh for the density of states): 35 s on 16 vCPUs (Intel Xeon).", "r²SCAN+rVV10+SOC single point with density of states (14 atoms, 40 k-points, 320-point k-mesh for the density of states): 56 s on 16 vCPUs (Intel Xeon).", "Together these used 2.0 vCPU-hours."]}}